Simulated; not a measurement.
{"formula": "V4Ru5Si", "space_group": "P4/mmm", "property": "Mössbauer parameters", "of": {"nucleus": "99Ru"}, "method": {"name": "r²SCAN", "program": "dft", "known_error": "In our tests its isomer shifts missed 11 measured ones by 0.06 mm/s on average, of a range of 1.9."}, "notes": ["The parameters are for atoms at rest. Velocities are for the γ ray of 89.4 keV. The coupling is eQVzz, for the excited level's tabulated quadrupole moment Q of +231 mb (Stone, IAEA, INDC(NDS)-0833, 2021). A site's number counts its element's sites in the structure's order.", "The hyperfine field rests on the calculated magnetic order, leaves out its orbital and dipolar parts, which can be as large, and isn't given as a value. In our tests on two oxides, with parallel spins, it was 0.9 and 2.9 times the measured one.", "The isomer shift is against Ru metal, from the density at the nucleus by a straight line that is fitted to the measured shifts of 11 sites. Four of those are complex ions, which we calculated in salts of our own choice. We haven't compared this nucleus's calculated couplings with measured ones.", "The gradients are those of the magnetic state, whose order, uneven filling of the orbitals or slight distortion can give a site a gradient or an asymmetry that the structure's symmetry forbids.", "The remaining notes are on the crystal's structure and ground state.", "r²SCAN can give a metal moments that are too large, or that the real one lacks, and can choose the wrong order."], "caution": "The crystal's structure or ground state is in some doubt; see the notes after the results.", "values": {"sites": {"Ru1": {"isomer_shift_mm_per_s": 0.09, "quadrupole_coupling_mm_per_s": 0.09, "Vzz_1e21_V_per_m2": 1.15, "asymmetry": 0, "Vzz_axis": "along c", "contact_hyperfine_field_T": null}, "Ru2": {"isomer_shift_mm_per_s": 0.08, "quadrupole_coupling_mm_per_s": 0.16, "Vzz_1e21_V_per_m2": 2.12, "asymmetry": 0, "Vzz_axis": "along c", "contact_hyperfine_field_T": null}, "Ru3": {"isomer_shift_mm_per_s": -0.24, "quadrupole_coupling_mm_per_s": -0.24, "Vzz_1e21_V_per_m2": -3.07, "asymmetry": 0, "Vzz_axis": "along c (towards a neighbouring Ru)", "contact_hyperfine_field_T": null}}, "mean_isomer_shift_mm_per_s": -0.04}, "structure": {"cell": {"a": 2.969, "c": 14.987}, "sites": [["V", "2g", 0, 0, 0.1006], ["V", "2g", 0, 0, 0.3024], ["Ru", "1c", 0.5, 0.5, 0], ["Ru", "2h", 0.5, 0.5, 0.2], ["Ru", "2h", 0.5, 0.5, 0.4063], ["Si", "1b", 0, 0, 0.5]], "relaxed_in": "r²SCAN", "starting_structure": "a calculated one from the Alexandria database"}, "ground_state": {"method": "r²SCAN", "program": "dft", "energy_above_hull_meV_per_atom": 55, "magnetic_order": "ferromagnetic", "kind_of_order_is_decided_in_this_method": false}, "notes_on_the_results": {"notes": ["At Ru1 the calculation gives a contact hyperfine field of −2.3 T, counted as positive along the crystal's net spin moment.", "At Ru2 the calculation gives a contact hyperfine field of −5.5 T, counted as positive along the crystal's net spin moment.", "At Ru3 the calculation gives a contact hyperfine field of +1.2 T, counted as positive along the crystal's net spin moment.", "By Löwdin's projections, Ru1's d orbitals hold 7.35 electrons, and dxy + dx²−y² − (dxz + dyz)/2 − dz² is +0.02, with z along the axis of Vzz; Ru2's d orbitals hold 7.35 electrons, and dxy + dx²−y² − (dxz + dyz)/2 − dz² is +0.02, with z along the axis of Vzz; Ru3's d orbitals hold 7.49 electrons, and dxy + dx²−y² − (dxz + dyz)/2 − dz² is −0.02, with z along the axis of Vzz. These counts move charge from anions to cations, so they compare only between sites with like neighbours, and to about 0.03 electron. A positive imbalance makes Vzz more positive, but uneven p orbitals, which aren't counted, often outweigh it.", "The remaining notes are on the crystal's structure and ground state.", "The magnetic order is undecided, since the lowest states are too close to rank with confidence."]}, "run_times": {"this_property": ["r²SCAN single point with electric field gradients, 2 runs (10 atoms, spin-polarised): 40 s (1,350 k-points) and 1.7 min (3,136 k-points) on 16 vCPUs (AMD EPYC).", "r²SCAN single point (10 atoms, 676 k-points, spin-polarised): 95 s on 4 vCPUs (AMD EPYC).", "Together these used 44 vCPU-minutes."]}}